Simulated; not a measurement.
{"formula": "Mg2Rh12B7", "space_group": "P-6", "property": "Bader charges", "method": {"name": "r²SCAN, with Bader's analysis of the density", "program": "our DFT code", "known_error": "In our tests on over 100 crystals, our DFT code's and VASP's mean charges of an element differed by 0.01 e in the median, and by about 0.3 e at most, in perchlorates, where our DFT code's match a calculation with all the electrons."}, "notes": ["Sites are numbered by element in the order of the structure's list, and are given only where an element's atoms differ by 0.05 e or more.", "A Bader charge is not an oxidation state: in a salt it's usually smaller, and in an alloy it also counts how the atoms share the space.", "Our own script averages the atoms' charges, and gives any maximum of the density on a bond between two like atoms of a non-metal or metalloid to those atoms.", "Electrons between the atoms, as in an electride, count as an atom's unless the density has a maximum there."], "structure": {"cell": {"a": 8.687, "c": 3.789}, "sites": [["Mg", "1a", 0, 0, 0], ["Mg", "1d", "1/3", "2/3", 0.5], ["Rh", "3j", 0.1165, 0.4402, 0], ["Rh", "3j", 0.3843, 0.2035, 0], ["Rh", "3k", 0.0658, 0.7999, 0.5], ["Rh", "3k", 0.5511, 0.1201, 0.5], ["B", "1e", "2/3", "1/3", 0], ["B", "3j", 0.0782, 0.6596, 0], ["B", "3k", 0.2855, 0.0575, 0.5]], "relaxed_in": "r²SCAN", "starting_structure": "a calculated one from the Alexandria database"}, "values": {"mean_charges_e": {"Mg": 1.64, "Rh": -0.34, "B": 0.11}, "charges_of_unlike_sites_e": {"Rh1": -0.5, "Rh2": -0.35, "Rh3": -0.48, "Rh4": -0.02, "B1": 0.18, "B2": 0.13, "B3": 0.08}, "mean_basin_volumes_Å3": {"Mg": 5.6, "Rh": 15.4, "B": 7.4}}, "ground_state": {"method": "r²SCAN", "program": "our DFT code", "energy_above_hull_meV_per_atom": 76, "magnetic_order": "none"}, "run_times": {"this_property": ["Our DFT code, r²SCAN single point with Bader charges (21 atoms, 468 k-points): 65 s on 16 vCPUs (Intel Xeon)."]}}